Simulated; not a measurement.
{"formula": "Mg4Rh5Zn", "space_group": "P4/mmm", "property": "optical response and colour of a metal", "method": {"name": "r²SCAN", "program": "dft", "known_error": "In our tests on 21 metals, its reflectance near 633 nm missed the measured one by 4 percentage points in the median, but by 19 to 28 in copper, TiN and AuAl₂, and in an earlier test by 38 in VN."}, "notes": ["The spectrum is that of independent particles, without local fields or spin–orbit coupling. The free electrons' damping isn't calculated, but taken as 0.1 eV. The transitions between bands are smeared by 0.1 eV, and their lifetimes, which would smooth peaks and dips, are left out.", "A reflectance is a flat surface's at normal incidence, and the colour is that of its mirror reflection in daylight. They and ε are means over polarisations. The film is free-standing and has that mean ε, and the sunlight is AM1.5G. The sphere is far smaller than the wavelength, and a value for a range is a mean over photon energy.", "The lowest plasmon is taken as the first energy at which ε₁ rises through zero with an ε₂ under 2, or under 5 if that zero is sharp. The strongest peak of energy loss can lie far higher. Over 8 eV ε₁ often grazes zero, so the plasmon can be many eV wide, and another zero could have counted. Its energy hasn't been tested against measurement."], "values": {"unscreened_plasma_energy_of_free_electrons_eV": 6.71, "least_unscreened_plasma_energy_over_polarisations_eV": 6.08, "polarisation_of_plasmon_and_onset": "across c", "lowest_plasmon_eV": 15.28, "interband_onset_eV": null, "reflectance_percent": {"450 nm": 50, "550 nm": 50, "633 nm": 53, "650 nm": 56}, "permittivity_at_633_nm": {"ε1": -4.4, "ε2": 9.7}, "interband_ε2": {"0.5 eV": 51, "0.75 eV": 21, "1 eV": 12, "1.25 eV": 10, "1.5 eV": 9.2, "2 eV": 9.5, "3 eV": 9.7, "5 eV": 5.6}, "plasmonic_quality_−ε1/ε2_at_633_nm": 0.45, "colour_CIELAB": {"L*": 76, "a*": 2, "b*": 0, "C*": 2}, "sunlight_absorbed_by_an_opaque_piece_percent": 32, "daylight_through_a_10_nm_film_percent": 37, "width_of_hyperbolic_range_eV": 0.0, "absorption_of_a_small_sphere_in_water_um2_per_um3": {"400 to 700 nm": 25, "700 to 1350 nm": 5.4}, "mean_interband_ε2_from_800_to_2500_nm": 17}, "structure": {"cell": {"a": 3.071, "c": 15.332}, "sites": [["Mg", "2g", 0, 0, 0.1015], ["Mg", "2g", 0, 0, 0.3046], ["Rh", "1c", 0.5, 0.5, 0], ["Rh", "2h", 0.5, 0.5, 0.2027], ["Rh", "2h", 0.5, 0.5, 0.4071], ["Zn", "1b", 0, 0, 0.5]], "relaxed_in": "r²SCAN", "starting_structure": "a calculated one from the Alexandria database"}, "ground_state": {"method": "r²SCAN", "program": "dft", "energy_above_hull_meV_per_atom": 3, "magnetic_order": "none"}, "notes_on_the_results": {"notes": ["The free electrons' plasma energy is 6.71 eV (7.0 across c and 6.1 along c). The plasmon is given for light polarised across c, where the crystal conducts best. That polarisation's ε₁ first rises through zero at 4.62 eV, but with an ε₂ of 4.5 that is too damped to count as a plasmon. With such a loss a zero counts only if its width is under a fifth of its energy, and this one's width is 1.53 eV. The lowest zero that is sharp, or has little loss, is the plasmon at 15.28 eV.", "Up to 8 eV, the mean ε₂ of the transitions between bands has local peaks of 11 at 2.5 eV and 6.6 at 5.2 eV. For light polarised across c, the ε₂ of the transitions between bands is already over 1 at 0.3 eV, the lowest energy that is looked at, so no onset is given. A clear window, in which it stays under 1 just above the plasmon, is looked for only where the plasmon lies under 5 eV.", "Between 0.5 and 5 eV, a small sphere of it in water absorbs with its most prominent peak at 4.36 eV, where its cross-section for each volume is 79 μm² per μm³ and ε is −1.2 + 4.8i. The sphere's plasmon needs ε₁ near −3.5 and a small ε₂.", "From 4.64 eV to 4.85 eV, ε₁ is negative for one polarisation and positive for another, and that is the widest of several such stretches. But to count as hyperbolic it has to be larger in size than ε₂ in both, and no such range is 0.05 eV wide. Within that stretch it comes nearest at 4.76 eV, where ε is 0.86 + 5.0i across c and −0.30 + 5.1i along c."]}, "run_times": {"this_property": ["r²SCAN single point with independent-particle optics (10 atoms, 392 k-points, 141 bands, k·p interpolation between the k-points): 85 s on 4 vCPUs (AMD EPYC)."]}}